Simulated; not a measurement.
{"formula": "Y6AgIn3", "space_group": "P2_1/m", "property": "orbital make-up of the electronic states", "method": {"name": "r²SCAN, with Löwdin's projections of the states", "program": "our DFT code", "known_error": "In our tests on 61 crystals, our DFT code and VASP agreed within 0.05 eV on a centre and 1 point on a share nine times in ten, but another choice of orbitals often changes a share by 10 to 60% of itself, and typically moves a centre by 0.1 eV, or by 0.3 for an early metal's d and 0.7 for a metal's p."}, "notes": ["Our DFT code projects the states on free atoms' orbitals, made orthogonal by Löwdin's method, and our own script averages over energy, so counts and shares are approximate.", "A shell's centre is the mean energy of the middle 80% of its filled states, over all its element's atoms, and its marks are the means around their 10% and 90% points. Its count includes its share of the bonds, so a formally empty shell has one too.", "Energies are from the Fermi level, and states are counted down to −12 eV, or −17 for Y 4d, In 5s and In 5p. A shell may have gaps between its marks, so its centre is a mean and needn't be a level. Weight in a distant band can pull a mark far out, and the centre too.", "Densities of states are of both spins, and are converged to about 5%, except beside narrow peaks and in dips. Those at the Fermi level are averaged over about 0.1 eV, so beside a steep edge they take in its tail.", "The rest of the states lies in shells that aren't named, such as most elements' outer s, or in no orbital, as between the atoms. Most metals' empty p shells aren't projected on, so their neighbours' counts and shares take in part of that weight.", "The d shell of Y is wide enough to take in part of the neighbours' states, so its weight in the filled states and at the Fermi level can be too high.", "These states are calculated without spin–orbit coupling, which would split In 5p."], "caution": "The crystal's structure or ground state is in some doubt; see the notes after the results.", "values": {"filled_shells": {"Y 4d": {"electrons_per_atom": 2.1, "centre_eV": -1.53, "lower_mark_eV": -4.7, "upper_mark_eV": -0.2}, "Ag 4d": {"electrons_per_atom": 9.7, "centre_eV": -5.08, "lower_mark_eV": -5.2, "upper_mark_eV": -4.8}, "In 5s": {"electrons_per_atom": 1.2, "centre_eV": -5.74, "lower_mark_eV": -7.0, "upper_mark_eV": -3.4}, "In 5p": {"electrons_per_atom": 2.4, "centre_eV": -1.87, "lower_mark_eV": -4.3, "upper_mark_eV": -0.5}}, "states_at_the_fermi_level_per_eV_per_atom": 0.71, "mean_states_per_eV_per_atom_in_ranges_from_the_fermi_level": {"−1.5 to 0 eV": 0.75, "−0.3 to 0 eV": 0.76, "0 to 0.3 eV": 0.77, "0 to 1.5 eV": 0.9}, "shares_at_the_fermi_level_percent": {"Y 4d": 76, "In 5p": 15, "Ag 4d": 1, "In 5s": 1, "the rest": 8}, "states_at_the_fermi_level_per_eV_per_atom_of_its_element": {"Y 4d": 0.9, "Ag 4d": 0.088, "In 5s": 0.023, "In 5p": 0.35}}, "structure": {"cell": {"a": 9.272, "b": 5.318, "c": 11.693, "beta": 108.59}, "sites": [["Y", "2e", 0.0358, 0.25, 0.4126], ["Y", "2e", 0.2621, 0.25, 0.0004], ["Y", "2e", 0.3634, 0.25, 0.3337], ["Y", "2e", 0.3999, 0.25, 0.6276], ["Y", "2e", 0.6512, 0.25, 0.1848], ["Y", "2e", 0.837, 0.25, 0.8307], ["Ag", "2e", 0.5475, 0.25, 0.891], ["In", "2e", 0.1218, 0.25, 0.7163], ["In", "2e", 0.7221, 0.25, 0.5313], ["In", "2e", 0.9741, 0.25, 0.1202]], "relaxed_in": "r²SCAN", "starting_structure": "a calculated one from the Alexandria database"}, "ground_state": {"method": "r²SCAN", "program": "our DFT code", "energy_above_hull_meV_per_atom": 85, "magnetic_order": "ferromagnetic", "kind_of_order_is_decided_in_this_method": false}, "notes_on_the_results": {"notes": ["Within 1.5 eV of the Fermi level the density of states, per eV and atom and averaged over about 0.1 eV, is highest (1.04) at the upper end of that range. Within 1.5 eV of the Fermi level it is lowest (0.62) at −0.75 eV.", "The remaining notes are on the crystal's structure and ground state.", "The magnetic order is undecided, since the lowest states are too close to rank with confidence. DFT often gives a metal weak moments that the real one lacks, so this one's may not be real."]}, "run_times": {"this_property": ["Our DFT code, r²SCAN single point with density of states (20 atoms, 112 k-points, 624-point k-mesh for the density of states, spin-polarised): 4.5 min on 16 vCPUs (AMD EPYC)."]}}